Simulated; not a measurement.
{"formula": "BaSe", "space_group": "Fm-3m", "property": "the thermal expansion, the Grüneisen parameter, and the volume and bulk modulus when warm", "method": {"name": "quasi-harmonic phonons, starting from the crystal as relaxed in r²SCAN+rVV10", "program": "The DFT code; the learned potential PET-OMAD; the learned potential PET-MAD; the learned potential PET-OMat", "settings": {"functional": "PBEsol", "axes": false}, "run_in": "PBEsol", "by_quantity": ["bulk modulus: PBEsol, Reuss's bound at 300 K, on the crystal relaxed again in that", "Grüneisen parameter, linear thermal expansion: PBEsol, quasi-harmonic to first order, at 300 K, on the crystal relaxed again in that", "heat capacity: PBEsol, quasi-harmonic to first order, at constant pressure, with the electrons' part, if any, at 300 K, on the crystal relaxed again in that", "mean linear thermal expansion: PBEsol, quasi-harmonic to first order, on the crystal relaxed again in that"], "in_general": "Phonons at a few wavevectors are calculated with the crystal pulled and pushed, after relaxing it in the chosen functional. Grüneisen's relation gives the expansion, at the volume of 0 K. Further anharmonicity and magnetic disorder are left out. For 50 simple crystals at 300 K, PBEsol and r²SCAN were typically 5–10% off measurement, and one time in ten a quarter off (Adachi, 2009; Corruccini and Gniewek, 1961; others). The DFT code gives the forces and stresses. Our own scripts take the compliance and the phonons by finite differences, and sum over the modes. Learned potentials, on structures that they relaxed, usually guide the choice of wavevectors and swelling.", "caveats": ["Learned potentials only chose its wavevectors and screened its stability.", "Here the full approximation takes each frequency as a straight line in the strain. In our test on seven cubic crystals, a fifth to a third of its rise over the first-order value came from that simplification.", "This first-order formula was chosen here over the full quasi-harmonic one because it matched measured expansions better, and this crystal may have been among those compared."]}, "caution": "Some of these results are doubtful; see the notes after them.", "values": {"mean_linear_thermal_expansion_at_300_K_by_PBEsol_in_10⁻⁶/K": 13.7, "mean_linear_thermal_expansion_from_300_to_1000_K_by_PBEsol_in_10⁻⁶/K": 13.9, "mean_Grüneisen_parameter_at_300_K_by_PBEsol": 1.41, "thermal_pressure_coefficient_at_300_K_by_PBEsol_in_MPa/K": 1.63, "Reuss_bulk_modulus_at_300_K_by_PBEsol_in_GPa": "38.4 (and 40.3 at 0 K without vibrations)", "heat_capacity_at_constant_pressure_at_300_K_by_PBEsol_in_J/(K·mol_of_atoms)": 24.9, "volume_at_300_K_with_vibrations_by_PBEsol_in_Å³_per_atom": "35.55 (and 35.10 without them)", "mean_linear_thermal_expansion_at_300_K_in_the_full_quasi-harmonic_approximation_by_PBEsol_in_10⁻⁶/K": 14.8, "share_of_the_positive_part_of_the_expansion_at_300_K_that_modes_with_a_negative_Grüneisen_parameter_cancel_by_PBEsol_in_%": 5}, "structure": {"cell": {"a": 6.608}, "sites": [["Ba", "4a", 0, 0, 0], ["Se", "4b", 0.5, 0.5, 0.5]], "relaxed_in": "r²SCAN+rVV10", "starting_structure": "a measured one from the Crystallography Open Database"}, "notes_on_the_results": {"notes": ["Thermal expansion, quasi-harmonic to first order, in the DFT code with PBEsol, after relaxing the crystal again in that method, to 35.10 Å³ per atom. The phonons are frozen waves at 5 special wavevectors, in supercells of up to 8 atoms, with the crystal pulled and pushed by up to 0.8%. The wavevectors were chosen by the learned potentials PET-OMAD and PET-MAD, which give 15.1 and 14.0 × 10⁻⁶/K for the mean coefficient, on structures that the potentials relaxed and DFT didn't. In our tests such a set typically missed a denser one's mean coefficient by 1%, and one time in ten by 4%.", "At 300 K the mean linear coefficient is 13.7 × 10⁻⁶/K. The mean coefficient is 11.6 at 100 K, 13.3 at 200 K, 13.8 at 400 K, 13.9 at 500 K, 13.9 at 700 K and 13.9 at 1000 K, and averages 13.9 from 300 to 1000 K. By 1300 K its mean length has changed by over 1.7%, beyond which this first-order theory isn't trusted. At face value, and if the crystal stays solid, it gives 13.9 at 1300 K. The modes and the stiffness are kept as at 0 K, so a real crystal's coefficient usually rises further when hot.", "At 300 K the coefficient is the mean Grüneisen parameter, 1.41, times the heat capacity, 1.15 J/(K cm³), over three times the bulk modulus, 39.8 GPa by Reuss's bound, all at the volume that zero-point motion gives at 0 K. The first two multiply to the thermal pressure coefficient, by which the pressure rises at fixed volume: 1.63 MPa/K. The full quasi-harmonic approximation, which lets the crystal soften as it swells, gives 14.8 × 10⁻⁶/K, and in insulators tends to overshoot. Here the full approximation takes each frequency as a straight line in the strain. In our test on seven cubic crystals, a fifth to a third of its rise over the first-order value came from that simplification.", "The lowest third of the modes, at 63 cm⁻¹ on average and with 75% of their kinetic energy on Ba, have a Grüneisen parameter of 0.73, and add 2.4 × 10⁻⁶/K to the mean coefficient. For the middle third (100 cm⁻¹, 55% on Se) those are 1.71 and 5.5, and for the highest (124 cm⁻¹, 70% on Se) 1.82 and 5.8. In our test, a finer set of wavevectors typically moved such a parameter by under 0.1, but by up to 0.4, and a frequency by up to 6%. Modes with a negative Grüneisen parameter cancel 5% of what the rest adds.", "Zero-point motion changes the static crystal's volume by +0.31%, and warming to 300 K by a further +0.97%, which makes 35.55 Å³ per atom. That takes the bulk modulus from the static crystal's 40.3 GPa to 38.4. The heat capacity at 300 K is 24.5 J/(K·mol of atoms) at constant volume, and 24.9 at constant pressure.", "The calculated modes' frequencies follow, in cm⁻¹ at the volume of 0 K, with each one's Grüneisen parameter under an even pressure in brackets. At q = (1/4, 1/4, 1/4), which stands for 12.5% of the zone: 2 × 50 (2.03), 73 (1.12), 2 × 107 (2.10), 160 (1.10). At q = (1/2, 0, 0), which stands for 12.5% of the zone: 2 × 38 (−0.80), 89 (2.41), 2 × 110 (2.38), 139 (0.84). At q = (3/4, 1/4, 1/4), which stands for 37.5% of the zone: 63 (0.92), 76 (1.13), 93 (0.58), 108 (2.29), 115 (2.29), 128 (1.50). At q = (1/2, 1/2, 0), which stands for 25.0% of the zone: 59 (−0.49), 73 (2.37), 103 (1.79), 104 (1.68), 114 (2.44), 135 (0.98). At W, which stands for 12.5% of the zone: 2 × 73 (−0.38), 91 (1.72), 112 (1.50), 2 × 115 (2.51). Here q is in the reciprocal axes of the conventional cell.", "In DFT the crystal is stable at the wavevectors that were calculated, near the volume that zero-point motion gives it, and hasn't been tested elsewhere. It is stable throughout the zone in the learned potentials PET-OMAD, PET-MAD and PET-OMat, on structures that the potentials relaxed and DFT didn't. Left out are defects, melting and other changes of phase, and any anharmonicity beyond the modes' shift with strain."], "on_the_method": {"caveats": ["The wavevectors were chosen by the learned potentials PET-OMAD and PET-MAD, which give 15.1 and 14.0 × 10⁻⁶/K for the mean coefficient, on structures that the potentials relaxed and DFT didn't. In our tests such a set typically missed a denser one's mean coefficient by 1%, and one time in ten by 4%.", "For the middle third (100 cm⁻¹, 55% on Se) those are 1.71 and 5.5, and for the highest (124 cm⁻¹, 70% on Se) 1.82 and 5.8. In our test, a finer set of wavevectors typically moved such a parameter by under 0.1, but by up to 0.4, and a frequency by up to 6%."]}}, "run_times": {"this_calculation": ["PBEsol single point, 19 runs: from 1 s (2 atoms, 5×5×5 k-mesh) to 40 s (8 atoms, 84 k-points) on 4 vCPUs (Intel Xeon), summing to 5.1 min.", "PBEsol relaxation, 2 runs (2 atoms): 2 s (5×5×5 k-mesh, 5 steps) and 3 s (8×8×8 k-mesh, 3 steps) on 4 vCPUs (Intel Xeon).", "The learned potential PET-OMAD, relaxation, and quasi-harmonic phonons in supercells (2-atom unit cell): 30 s on 4 vCPUs (AMD EPYC).", "The learned potential PET-MAD, relaxation, and quasi-harmonic phonons in supercells (2-atom unit cell): 35 s on 4 vCPUs (AMD EPYC).", "The learned potential PET-OMat, relaxation, and quasi-harmonic phonons in supercells (2-atom unit cell): 28 s on 4 vCPUs (AMD EPYC).", "Together these used 27 vCPU-minutes."]}}